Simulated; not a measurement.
{"formula": "MnGe2F6", "space_group": "C2/c", "property": "surface energy and band edges", "of": {"face": "(0 0 1)", "termination": "F, with GeF2 at 0.40 Å beneath it as cut"}, "method": {"name": "r²SCAN+U (U = 1.7 eV on Mn) on a slab, with HSE06 for the band edges that are marked so", "program": "dft", "known_error": "Magnets with a gap are untested, and on ten faces of other crystals ionisation energies were on average 0.8 eV too low in r²SCAN and 0.4 eV off in HSE06, and up to 1.7 and 1.1 too low. No slab in those tests had a U."}, "notes": ["The slab was started in the crystal's magnetic order, and no other was tried at the face.", "The moments are sizes, for each element's outermost atoms, however deep those lie. Each is within a sphere whose radius is about 0.4 of its atom's shortest bond, so a change in that bond at the face changes the value by that alone.", "The cut breaks 4.0 Mn–F (2.12 Å) bonds per nm², for the two new faces together.", "With a U, the d or f electrons at a face may have several states, and no other was sought.", "The slab is bare and stoichiometric. A learned potential (PET-OMat) chose its cut and starting positions, from which r²SCAN+U relaxed it, with its middle held. A reconstruction may have been missed.", "The remaining notes are on the crystal's structure and ground state.", "In our tests on five chlorides and bromides, the gap in r²SCAN with a U was up to 1.5 eV too narrow. We have tested no fluoride, whose gap may be several eV too narrow.", "r²SCAN+U can choose the wrong magnetic order, or give one to a crystal that really has none."], "caution": "Some of these results are doubtful; see the notes after them.", "values": {"surface_energy_J_per_m2": 0.03, "ionisation_energy_eV": 6.54, "electron_affinity_eV": 2.4, "ionisation_energy_hse06_eV": 7.19, "electron_affinity_hse06_eV": 2.07, "gap_at_face_eV": 4.14, "tensile_surface_stress_averaged_over_directions_N_per_m": 0.4, "outer_atoms_move_out_from_slab_middle_A": {"F": -0.16}, "moment_within_spheres_of_topmost_atoms_μB": {"Mn": 4.17}, "their_moment_within_spheres_in_the_crystal_μB": {"Mn": 4.28}}, "structure": {"cell": {"a": 9.235, "b": 10.943, "c": 5.589, "beta": 107.5}, "sites": [["Mn", "4e", 0, 0.0833, 0.25], ["Ge", "8f", 0.1529, 0.3759, 0.138], ["F", "8f", 0.1189, 0.3574, 0.4438], ["F", "8f", 0.1249, 0.0662, 0.6338], ["F", "8f", 0.1455, 0.2032, 0.1234]], "relaxed_in": "r²SCAN+U (U = 1.7 eV on Mn)", "starting_structure": "a calculated one from the Alexandria database", "slab": {"atoms": 54, "thickness_A": 16.0, "surface_cell": {"a": 7.16, "b": 7.16, "gamma": 99.7}}}, "ground_state": {"method": "r²SCAN+U", "program": "dft", "energy_above_hull_meV_per_atom": 120, "magnetic_order": "ferromagnetic", "kind_of_order_is_decided_in_this_method": false}, "notes_on_the_results": {"notes": ["Relaxing moves F atoms by up to 1.5 Å, so the values are of a face that has rearranged, and may no longer end as it was cut.", "The face is weakly bound and r²SCAN+U lacks long-range dispersion forces, so its surface energy may be too low.", "The remaining notes are on the crystal's structure and ground state.", "Another structure of this formula, one built by analogy with a form of MnGe₂O₆, in space group P2_1/c, lies 70 meV per atom below the crystal.", "The magnetic order is undecided, since the lowest states are too close to rank with confidence.", "The gap depends on the order: in r²SCAN+U and on the same k-points, another state, with opposed spins and no net moment, has a gap that is 0.18 eV wider."]}, "run_times": {"this_property": ["The learned potential PET-OMat, first guess at the structure, which DFT may not use (18 atoms): 13 s on 4 vCPUs (AMD EPYC).", "The learned potential PET-OMat, screening and relaxations of candidate slabs, 3 runs (at most 96 atoms): from 84 s (1 face) to 7.2 min (15 faces) on 16 vCPUs (AMD EPYC), summing to 10 min.", "r²SCAN+U relaxation in a fixed cell, 4 runs (spin-polarised, cell with vacuum): from 52 s (36 atoms, 9 k-points, 10 steps) to 6.5 min (36 atoms, 9 k-points, 15 steps) on 16 vCPUs (Intel Xeon), summing to 13 min.", "r²SCAN+U single point, 5 runs (spin-polarised, cell with vacuum): from 21 s (36 atoms, 4 k-points) to 60 s (36 atoms, 9 k-points) on 16 vCPUs, summing to 3.4 min.", "r²SCAN+U single point, 3 runs (18 atoms, spin-polarised): from 21 s (45 k-points) to 35 s (54 k-points) on 4 vCPUs (Intel Xeon), summing to 82 s.", "r²SCAN+U single point with band energies (54 atoms, 9 k-points, bands at 20 k-points, spin-polarised, cell with vacuum): 70 s on 16 vCPUs (Intel Xeon).", "r²SCAN+U single point with band energies, 2 runs (18 atoms, 24 k-points, bands at 1 k-point, spin-polarised): 15 to 23 s each on 4 vCPUs (Intel Xeon).", "HSE06 single point with band energies (18 atoms, 24 k-points, bands at 2 k-points, spin-polarised): 35 s on 16 vCPUs (Intel Xeon).", "HSE06 single point (36 atoms, 4 k-points, spin-polarised, cell with vacuum): 65 s on 16 vCPUs (Intel Xeon).", "Together these used 7.9 vCPU-hours.", "These runs were for 3 cuts of its faces together."]}}